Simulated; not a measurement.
{"material": "amorphous SiO₂/largely crystalline HfO₂ with an oxide layer of 50% Lu and 50% Tl", "family": "dipole layers between amorphous silica and largely crystalline hafnia", "design": {"dopant": "Tl", "codopant": "Lu", "share": 50}, "added_cations_1e14_per_cm2": {"Lu": 3.63, "Tl": 3.63}, "method": "Learned potentials made this structure. NEP89 quenched the two films, and PET-MAD relaxed them, and then, with every mass set to 25 u, melted the middle of the stack at 5000 K, held it at 3200 K for 4.5 ps, cooled it to 1400 K in 9 ps and then to 100 K, and relaxed it. r²SCAN at 500 eV (PAW, Γ point, dipole correction) then relaxed it for up to 12 steps, towards 0.12 eV/Å. Atoms tagged 0 stayed where the potentials put them, and those tagged 2 moved as one body. The undoped stacks' and crystalline oxides' values were calculated beforehand in the DFT code, with the same PAW files. A threshold shift is the vacuum step of a blank, which is the same stack with a layer of HfO₂, less this stack's.", "check_against_measurements": "This method missed its check: for six elements, differences between mean shifts were 0.32 V off, where 0.25 was allowed and predicting no change gives 0.44. That supports a large change's direction, and not its size. The other quantities are unchecked. No measured shift was compared for Lu. No measured shift was compared for Tl.", "limits": "There is no silicon channel, gate metal or fixed charge, and the layer was put at the interface by hand. The potentials have no explicit long-range electrostatics. PET-MAD's energies favour large dipoles more than r²SCAN's do, so it probably exaggerates differences between layers. The slab's free faces can set its gap. The melt's height is fixed by an assumed volume for each oxide, which the added thickness mostly repeats.", "note": "This is one small glass. Its step scatters from glass to glass by 0.6 to 1.2 V, depending on the layer, so only the mean of many is a prediction. A state's shares are as the DFT code divides it among the atoms, and another division would give other shares.", "zero_of_the_shifts": "The blank only adds HfO₂ to HfO₂, which should shift nothing, yet its vacuum step lies 0.26 ± 0.05 V from that of the stack with no layer, for an unknown cause. So the zero of these shifts is unsure by about that much, and those from the blank were mostly more negative than the measured ones.", "threshold_shift_of_all_cells_V": {"mean": -0.734, "standard_error": 0.084, "cells": 125, "mean_from_the_stack_with_no_layer": -0.454}, "r2SCAN": {"vacuum_step_hafnia_less_silica_eV": -0.307, "slab_gap_eV": 3.537, "highest_filled_state_shares": {"O": 0.66, "Si": 0.01, "Hf": 0.02, "Lu": 0.07, "Tl": 0.25}, "lowest_empty_state_shares": {"O": 0.41, "Si": 0.02, "Hf": 0.09, "Lu": 0.04, "Tl": 0.44}, "threshold_shift_V": -1.253, "largest_force_left_eV_per_angstrom": 0.053, "dopants": {"Lu": {"effective_coordination_number": 5.07, "oxygen_bond_angstrom": 2.189, "share_of_its_oxygens_on_Si": 0.27, "share_of_its_oxygens_on_Hf": 0.73}, "Tl": {"effective_coordination_number": 3.5, "oxygen_bond_angstrom": 2.578, "share_of_its_oxygens_on_Si": 0.4, "share_of_its_oxygens_on_Hf": 0.73}}, "Si_O_Si_bridges": 43, "oxygens_on_one_Si": 9, "O_O_bonds": 0}, "structure_from_the_learned_potentials": {"cell_angstrom": [10.5, 10.5, 29.0], "elements": "O O Si O O O O Si Si O O Si O O O Si O O Si Si Si O O Si O O O Si O O Si Si O O O O O Si Si O O O Si Si O O Si O O Si O O O O O O O O O Si O Si Si O O O O Si Si O O Si O Hf O Hf O Hf Hf O O Hf Hf O O O O Hf O O O O O O O Hf O Hf O Hf O Hf O O Hf O O Hf O O O Hf O Hf O O O O O Hf O O O Hf O O O O Hf Hf O Hf Hf Hf O O O Hf O O O O O Hf O Lu Lu Tl Lu O O O Tl Tl Lu O O Tl O O", "tags": "0111010001010011100100100000110011000100101011101110101000011010111101111122111211212222112221121111121221112222222211111211121212211212222112221111111111111111", "positions_angstrom": [[2.293, 9.936, 7.14], [7.568, 10.32, 10.248], [3.59, 7.048, 14.704], [2.853, 5.166, 10.931], [10.026, 10.475, 7.346], [0.641, 6.131, 12.199], [7.614, 9.796, 6.037], [3.198, 8.731, 6.546], [0.568, 2.601, 8.614], [1.399, 1.881, 14.149], [9.346, 1.275, 5.249], [3.759, 1.39, 10.986], [1.461, 1.271, 8.621], [9.196, 4.045, 5.38], [6.155, 4.249, 16.514], [6.531, 6.293, 9.697], [7.186, 8.839, 12.449], [6.15, 9.936, 8.192], [1.002, 10.329, 8.04], [5.712, 5.798, 16.18], [3.392, 6.002, 7.422], [3.493, 7.612, 7.699], [7.023, 6.386, 15.364], [0.441, 7.893, 5.746], [5.853, 1.203, 6.231], [0.282, 7.858, 7.388], [1.754, 5.787, 7.489], [6.083, 5.442, 6.688], [7.028, 7.782, 9.959], [5.155, 0.64, 10.625], [0.398, 6.431, 8.198], [9.341, 2.633, 6.17], [9.29, 8.127, 11.144], [3.642, 2.702, 10.052], [2.081, 8.043, 5.474], [0.166, 2.857, 7.072], [4.703, 9.292, 6.064], [2.979, 4.123, 9.656], [6.062, 10.117, 6.576], [10.09, 9.16, 5.165], [2.253, 4.235, 13.34], [6.029, 2.026, 8.692], [2.187, 5.555, 12.38], [9.2, 10.286, 5.94], [0.898, 9.416, 9.352], [1.48, 3.831, 9.115], [1.279, 9.925, 10.829], [9.614, 5.577, 7.602], [0.089, 0.348, 11.416], [2.155, 2.648, 12.967], [9.922, 2.4, 9.798], [6.267, 6.156, 8.131], [2.952, 6.695, 13.243], [4.55, 5.86, 6.221], [2.693, 0.173, 10.891], [10.116, 6.56, 5.234], [7.469, 5.895, 5.915], [5.995, 3.833, 6.692], [8.076, 2.392, 7.149], [6.275, 0.512, 9.434], [3.588, 1.953, 12.536], [9.087, 5.544, 6.026], [10.308, 1.962, 11.34], [3.85, 4.76, 8.392], [1.311, 8.498, 11.603], [4.497, 8.379, 14.592], [6.329, 5.205, 10.737], [0.213, 7.356, 11.188], [6.465, 2.39, 7.174], [9.387, 2.322, 12.604], [0.409, 6.615, 9.759], [7.782, 8.825, 10.99], [5.161, 1.367, 17.708], [8.079, 0.785, 19.706], [4.608, 0.531, 21.826], [8.1, 1.792, 23.405], [8.191, 9.887, 18.205], [1.174, 5.948, 19.623], [9.877, 2.074, 14.639], [6.346, 2.944, 23.834], [9.756, 1.869, 19.901], [6.439, 8.373, 18.357], [9.846, 4.378, 22.302], [6.291, 1.82, 19.956], [4.607, 5.78, 21.82], [9.853, 0.502, 23.779], [1.096, 0.536, 21.821], [4.602, 7.04, 23.402], [9.466, 0.327, 15.329], [8.226, 4.543, 18.117], [9.855, 8.193, 23.832], [8.103, 8.508, 22.018], [4.604, 8.507, 22.013], [2.873, 10.403, 20.098], [1.273, 2.644, 11.596], [4.6, 1.792, 23.405], [6.49, 4.518, 20.117], [4.519, 5.773, 19.614], [6.347, 9.749, 20.043], [6.308, 3.271, 18.475], [9.788, 9.871, 20.223], [1.097, 1.793, 23.404], [4.465, 9.297, 18.189], [1.096, 3.26, 22.012], [1.099, 7.043, 23.398], [9.879, 7.106, 20.064], [7.95, 2.647, 14.984], [10.077, 3.29, 18.421], [6.356, 0.502, 23.776], [4.599, 3.254, 22.01], [2.849, 5.751, 23.764], [9.852, 9.63, 22.305], [8.095, 5.786, 21.821], [2.848, 4.373, 22.3], [8.097, 3.259, 22.014], [1.091, 5.784, 21.818], [8.017, 2.026, 17.965], [2.773, 4.8, 20.273], [6.286, 7.0, 19.871], [9.765, 8.522, 18.673], [0.923, 9.747, 18.276], [2.85, 8.19, 23.83], [1.304, 2.137, 18.469], [4.765, 0.429, 19.554], [9.88, 4.57, 20.124], [6.35, 5.751, 23.778], [0.936, 4.768, 18.051], [6.35, 8.192, 23.835], [2.463, 8.516, 17.655], [6.355, 9.626, 22.308], [8.108, 0.535, 21.823], [0.994, 0.66, 19.705], [8.124, 5.907, 19.703], [6.348, 4.377, 22.304], [5.342, 6.658, 17.52], [9.847, 2.944, 23.832], [2.85, 0.501, 23.772], [8.101, 7.04, 23.406], [2.849, 2.942, 23.83], [2.504, 7.251, 15.912], [8.195, 7.298, 18.127], [1.102, 8.51, 22.008], [9.846, 5.752, 23.774], [2.853, 9.626, 22.305], [6.518, 9.151, 16.471], [4.652, 10.364, 16.151], [6.556, 8.583, 14.385], [1.061, 9.483, 14.457], [7.626, 0.649, 16.289], [10.079, 3.296, 16.266], [6.174, 0.303, 14.682], [2.965, 7.089, 19.169], [2.841, 3.224, 16.834], [6.566, 2.262, 12.932], [8.195, 4.508, 15.96], [0.728, 7.348, 17.873], [4.512, 4.132, 18.505], [0.442, 6.012, 15.905], [4.47, 5.746, 15.133], [2.649, 9.921, 16.249]]}, "structure_after_r2SCAN": {"cell_angstrom": [10.5, 10.5, 29.0], "elements": "O O Si O O O O Si Si O O Si O O O Si O O Si Si Si O O Si O O O Si O O Si Si O O O O O Si Si O O O Si Si O O Si O O Si O O O O O O O O O Si O Si Si O O O O Si Si O O Si O Hf O Hf O Hf Hf O O Hf Hf O O O O Hf O O O O O O O Hf O Hf O Hf O Hf O O Hf O O Hf O O O Hf O Hf O O O O O Hf O O O Hf O O O O Hf Hf O Hf Hf Hf O O O Hf O O O O O Hf O Lu Lu Tl Lu O O O Tl Tl Lu O O Tl O O", "tags": "0111010001010011100100100000110011000100101011101110101000011010111101111122111211212222112221121111121221112222222211111211121212211212222112221111111111111111", "positions_angstrom": [[2.293, 9.936, 7.14], [7.588, 10.364, 10.215], [3.527, 7.143, 14.652], [2.838, 5.188, 10.909], [10.026, 10.475, 7.346], [0.601, 6.114, 12.178], [7.614, 9.796, 6.037], [3.198, 8.731, 6.546], [0.568, 2.601, 8.614], [1.374, 1.891, 14.098], [9.346, 1.275, 5.249], [3.752, 1.388, 10.977], [1.461, 1.271, 8.621], [9.196, 4.045, 5.38], [6.119, 4.352, 16.399], [6.552, 6.336, 9.691], [7.185, 8.878, 12.385], [6.15, 9.936, 8.192], [1.002, 10.329, 8.04], [5.66, 5.897, 16.096], [3.392, 6.002, 7.422], [3.493, 7.612, 7.699], [6.948, 6.498, 15.257], [0.441, 7.893, 5.746], [5.853, 1.203, 6.231], [0.282, 7.858, 7.388], [1.754, 5.787, 7.489], [6.083, 5.442, 6.688], [7.053, 7.83, 9.894], [5.13, 0.613, 10.59], [0.398, 6.431, 8.198], [9.341, 2.633, 6.17], [9.291, 8.14, 11.108], [3.644, 2.706, 10.042], [2.081, 8.043, 5.474], [0.166, 2.857, 7.072], [4.703, 9.292, 6.064], [2.974, 4.126, 9.657], [6.062, 10.117, 6.576], [10.09, 9.16, 5.165], [2.243, 4.245, 13.302], [6.029, 2.026, 8.692], [2.159, 5.57, 12.36], [9.2, 10.286, 5.94], [0.913, 9.407, 9.338], [1.483, 3.832, 9.099], [1.272, 9.921, 10.821], [9.614, 5.577, 7.602], [0.073, 0.354, 11.371], [2.151, 2.66, 12.934], [9.91, 2.412, 9.774], [6.267, 6.156, 8.131], [2.885, 6.74, 13.204], [4.55, 5.86, 6.221], [2.68, 0.176, 10.888], [10.116, 6.56, 5.234], [7.469, 5.895, 5.915], [5.995, 3.833, 6.692], [8.076, 2.392, 7.149], [6.271, 0.518, 9.428], [3.586, 1.963, 12.519], [9.087, 5.544, 6.026], [10.311, 1.972, 11.31], [3.85, 4.76, 8.392], [1.305, 8.491, 11.582], [4.445, 8.46, 14.497], [6.354, 5.274, 10.756], [0.202, 7.356, 11.18], [6.465, 2.39, 7.174], [9.391, 2.363, 12.557], [0.405, 6.616, 9.752], [7.801, 8.861, 10.942], [5.197, 1.491, 17.586], [8.059, 0.937, 19.604], [4.579, 0.688, 21.709], [8.071, 1.95, 23.288], [8.152, 10.026, 18.111], [1.157, 6.105, 19.516], [9.861, 2.161, 14.597], [6.317, 3.101, 23.717], [9.73, 2.029, 19.79], [6.415, 8.505, 18.27], [9.817, 4.536, 22.186], [6.264, 1.968, 19.86], [4.578, 5.938, 21.704], [9.824, 0.659, 23.662], [1.068, 0.693, 21.705], [4.573, 7.197, 23.285], [9.468, 0.428, 15.317], [8.202, 4.696, 17.984], [9.827, 8.351, 23.715], [8.074, 8.666, 21.902], [4.576, 8.665, 21.897], [2.849, 10.545, 19.962], [1.284, 2.639, 11.555], [4.572, 1.95, 23.288], [6.463, 4.666, 19.992], [4.495, 5.902, 19.501], [6.323, 9.902, 19.938], [6.279, 3.399, 18.372], [9.759, 10.037, 20.112], [1.069, 1.951, 23.287], [4.455, 9.437, 18.082], [1.068, 3.417, 21.896], [1.07, 7.201, 23.282], [9.847, 7.263, 19.976], [7.924, 2.707, 14.905], [10.05, 3.445, 18.318], [6.328, 0.66, 23.66], [4.571, 3.412, 21.893], [2.82, 5.908, 23.648], [9.824, 9.788, 22.189], [8.067, 5.943, 21.705], [2.82, 4.531, 22.183], [8.068, 3.416, 21.898], [1.063, 5.941, 21.702], [8.008, 2.174, 17.864], [2.744, 4.944, 20.15], [6.264, 7.146, 19.772], [9.735, 8.669, 18.59], [0.882, 9.914, 18.167], [2.821, 8.348, 23.714], [1.284, 2.305, 18.37], [4.749, 0.574, 19.445], [9.853, 4.724, 20.004], [6.322, 5.908, 23.661], [0.904, 4.931, 17.932], [6.321, 8.35, 23.719], [2.436, 8.684, 17.591], [6.327, 9.783, 22.191], [8.079, 0.693, 21.707], [0.97, 0.821, 19.592], [8.104, 6.048, 19.585], [6.32, 4.535, 22.188], [5.321, 6.763, 17.436], [9.819, 3.102, 23.715], [2.821, 0.659, 23.656], [8.073, 7.198, 23.289], [2.82, 3.1, 23.713], [2.455, 7.395, 15.854], [8.174, 7.438, 18.032], [1.073, 8.668, 21.891], [9.818, 5.909, 23.658], [2.824, 9.784, 22.188], [6.501, 9.254, 16.371], [4.635, 10.497, 16.052], [6.516, 8.631, 14.32], [1.055, 9.621, 14.409], [7.604, 0.754, 16.227], [10.055, 3.444, 16.148], [6.17, 0.378, 14.569], [2.952, 7.242, 19.078], [2.811, 3.366, 16.725], [6.571, 2.213, 12.863], [8.151, 4.607, 15.823], [0.713, 7.507, 17.807], [4.483, 4.251, 18.396], [0.374, 6.193, 15.852], [4.388, 5.835, 15.093], [2.63, 10.073, 16.165]]}, "run_times": ["melt and quench of 2 cells with the learned potential PET-MAD, 64 runs (160 atoms): 1,968 to 5,215 s each on 4 vCPUs (AMD EPYC, Intel Xeon).", "r²SCAN relaxation, 125 runs (160 atoms): 128 to 1,288 s each on 16 vCPUs (AMD EPYC, Intel Xeon).", "HSE06 single point, 4 runs (160 atoms): 514 to 918 s each on 16 vCPUs (AMD EPYC, Intel Xeon)."]}